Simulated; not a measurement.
{"formula": "AcMo(BO3)2", "space_group": "R-3", "property": "magnetic ordering temperature, exchange couplings and magnons", "method": {"name": "r²SCAN+U (U = 2.7 eV on Mo) fit to collinear orders' energies, with a classical Monte Carlo", "program": "The DFT code and UppASD 6.0.2", "known_error": "On oxides and fluorides with a U it was mostly too low, and came within a quarter of the measured ordering temperature for 7 of 9 in our first test but only 1 of 11 in a second, where it gave 0.1 to 2 times the measured one, and it was far too high for a ferromagnetic iodide."}, "notes": ["These values belong to the calculated collinear order, which may well not be the real one, and another order would have others.", "The couplings are from the energies of collinear orders, with the relaxed crystal held. 14 runs were made, in cells of up to 40 atoms. The k-meshes have 24 to 49 points.", "The model leaves out anisotropy, which can hold a collinear order against a small gain.", "The Curie–Weiss temperature is much rougher than an ordering temperature, and can have the wrong sign where couplings compete.", "A coupling's neighbours are the number of such pairs that an atom of its first site has, on average.", "With the same couplings, quantum spins S would have mean-field and Curie–Weiss temperatures (S + 1)/S times as large as these classical ones.", "With a U the couplings and magnons may still be too strong. Classical spins order too low, which can hide that in the temperature.", "The values leave out spin–orbit coupling.", "The remaining notes are on the crystal's structure and ground state.", "The gap in r²SCAN+U may be too narrow, but a U on Mo or W can also open a gap in a crystal that is really a metal.", "r²SCAN+U can choose the wrong magnetic order, or give one to a crystal that really has none."], "caution": "The crystal's structure or ground state is in some doubt; see the notes after the results.", "structure": {"cell": {"a": 5.048, "c": 16.923}, "sites": [["Ac", "3a", 0, 0, 0], ["Mo", "3b", 0, 0, 0.5], ["B", "6c", 0, 0, 0.239], ["O", "18f", 0.0401, 0.422, 0.909]], "relaxed_in": "r²SCAN+U (U = 2.7 eV on Mo)", "starting_structure": "a calculated one from the Alexandria database"}, "values": {"curie_temperature_K": null, "mean_field_temperature_K": null, "curie_weiss_temperature_K": 11, "model_keeps_the_order": false, "magnon_bandwidth_meV": null, "mean_spins_with_what_they_induce_μB": {"Mo": 3.0}, "chief_couplings": [{"pair": "Mo–Mo", "distance_Å": 5.05, "neighbours": 6, "J_meV": 0.49}, {"pair": "Mo–Mo", "distance_Å": 8.11, "neighbours": 6, "J_meV": -0.01}]}, "ground_state": {"method": "r²SCAN+U", "program": "dft", "energy_above_hull_meV_per_atom": 26, "magnetic_order": "ferromagnetic", "kind_of_order_is_decided_in_this_method": false}, "notes_on_the_results": {"notes": ["They are fitted to E = −Σ J e·e over pairs of unit vectors, so a positive J favours parallel spins. There are 4 couplings, out to 8.7 Å, which take in those of longer bonds. Of the couplings, 2 are too small to tell from none, and taken as none. The fit misses the energies by 0.01 meV per spin, where those energies span 2.0 meV per spin.", "All of one atom's couplings add up to: Mo +2.91 meV.", "Cooled in UppASD, the model ends in another collinear order, 0.04 meV per spin below this order. That gain is 2.7% of the cooled state's energy. In that state the Mo–Mo pairs at 8.11 Å that are parallel in this order have a mean cosine of −1.00.", "In a classical Monte Carlo (UppASD) the cooled state orders at 6.8 K, against 12 K in mean field. Since that state isn't the collinear order that was calculated, neither of its temperatures is given as a value.", "The remaining notes are on the crystal's structure and ground state.", "The magnetic order is undecided, since the lowest states are too close to rank with confidence.", "The gap depends on the order: in r²SCAN+U and on the same k-points, another state, with opposed spins and no net moment, has a gap that is 0.22 eV wider."]}, "run_times": {"this_property": ["r²SCAN+U single point, 12 runs (spin-polarised): from 21 s to 57 s (both of those: 40 atoms, 24 k-points) on 16 vCPUs (Intel Xeon), summing to 7.0 min.", "r²SCAN+U single point, 2 runs (20 atoms, 49 k-points, spin-polarised): 53 to 61 s each on 4 vCPUs (Intel Xeon).", "UppASD, classical Heisenberg Monte Carlo temperature scan with the model's ground state (1 spin and 6 couplings per cell, supercells of some thousands of spins): 31 s on 16 vCPUs (Intel Xeon).", "Together these used 2.1 vCPU-hours."]}}